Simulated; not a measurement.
{"formula": "BaPdSi3", "space_group": "I4mm", "property": "shifts of the vibrations at Γ with pressure", "method": {"name": "harmonic modes at Γ, from force constants by perturbation theory in r²SCAN, in cells with 2% less and more volume, with the shape and atoms relaxed", "program": "The DFT code, with our own scripts for the modes and their slopes", "known_error": "In our only test on a metal, Sb, the slope was nearly twice the measured one, while in 14 insulators without moments, half of 62 measured slopes, all under 10 cm⁻¹ per GPa, were met within 0.4."}, "notes": ["A Grüneisen parameter is −d ln ν/d ln V, and a slope is that times the frequency over the bulk modulus, both at zero pressure and 0 K.", "In our tests, two codes' Grüneisen parameters differed by up to 0.15 for lines above 170 cm⁻¹, and mostly by up to 0.4 for those from 90 to 150, and none under 90 was compared. For a line near 90 cm⁻¹ that pressure softens fast, they were −5.9 and −4.4.", "In our tests on 20 non-magnetic metals in r²SCAN, 1.5 times the k-points along each axis changed the highest line's Grüneisen parameter by 3% or less in 18, and by 10 and 14% in the other two.", "The k-points can move a metal's low modes far: in our tests a denser mesh raised one by half in one metal, and made a large imaginary one real in another."], "caution": "Some of these results are doubtful; see the notes after them.", "values": {"highest_mode_slope_cm-1_per_GPa": 5.4, "highest_mode_gruneisen_parameter": 1.28, "least_gruneisen_parameter_of_modes_from_50_cm-1": 1.26, "modes": [{"frequency_cm-1": 123, "symmetry": "E", "allowed_in": "Raman and infrared", "gruneisen_parameter": 1.5, "slope_cm-1_per_GPa": 2.3, "kinetic_energy_and_motion": "Pd 48%, Ba 43%"}, {"frequency_cm-1": 130, "symmetry": "A1", "allowed_in": "Raman and infrared", "gruneisen_parameter": 1.8, "slope_cm-1_per_GPa": 2.9, "kinetic_energy_and_motion": "Ba 50%, Pd 48%"}, {"frequency_cm-1": 157, "symmetry": "E", "allowed_in": "Raman and infrared", "gruneisen_parameter": 1.9, "slope_cm-1_per_GPa": 3.6, "kinetic_energy_and_motion": "Si 85%"}, {"frequency_cm-1": 197, "symmetry": "A1", "allowed_in": "Raman and infrared", "gruneisen_parameter": 3.2, "slope_cm-1_per_GPa": 7.8, "kinetic_energy_and_motion": "Si 77%, Pd 17%; stretches Pd–Si"}, {"frequency_cm-1": 243, "symmetry": "E", "allowed_in": "Raman and infrared", "gruneisen_parameter": 2.06, "slope_cm-1_per_GPa": 6.2, "kinetic_energy_and_motion": "Si 95%"}, {"frequency_cm-1": 262, "symmetry": "B1", "allowed_in": "Raman", "gruneisen_parameter": 1.26, "slope_cm-1_per_GPa": 4.1, "kinetic_energy_and_motion": "Si 100%"}, {"frequency_cm-1": 273, "symmetry": "E", "allowed_in": "Raman and infrared", "gruneisen_parameter": 1.52, "slope_cm-1_per_GPa": 5.2, "kinetic_energy_and_motion": "Si 85%, Pd 15%; stretches Pd–Si"}, {"frequency_cm-1": 342, "symmetry": "A1", "allowed_in": "Raman and infrared", "gruneisen_parameter": 1.28, "slope_cm-1_per_GPa": 5.4, "kinetic_energy_and_motion": "Si 96%"}], "bulk_modulus_GPa": 81, "percent_change_of_axes_for_1_percent_of_volume": {"a": 0.29, "c": 0.42}}, "structure": {"cell": {"a": 4.408, "c": 10.272}, "sites": [["Ba", "2a", 0, 0, 0], ["Pd", "2a", 0, 0, 0.3532], ["Si", "2a", 0, 0, 0.6144], ["Si", "4b", 0, 0.5, 0.2455]], "relaxed_in": "r²SCAN", "starting_structure": "a calculated one from the Materials Project"}, "ground_state": {"method": "r²SCAN", "program": "dft", "energy_above_hull_meV_per_atom": 28, "magnetic_order": "none"}, "notes_on_the_results": {"notes": ["If it's really a metal, free electrons largely hide the infrared lines.", "A separate calculation of its harmonic spectrum, by frozen waves, found no imaginary mode at its own wavevectors."]}, "run_times": {"this_property": ["r²SCAN relaxation in a fixed cell, 7 runs (5 atoms, 864 k-points): from 16 s (2 steps) to 22 s (3 steps) on 4 vCPUs (AMD EPYC), summing to 2.2 min.", "r²SCAN DFPT Γ-point phonons with their ground state, 3 runs (5 atoms, 864 k-points): 99 s to 3.0 min each on 16 vCPUs (AMD EPYC), summing to 7.3 min.", "Together these used 2.1 vCPU-hours."]}}